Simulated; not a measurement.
{"formula": "SnRuIrO6", "space_group": "P4_2nm", "property": "Mössbauer parameters", "of": {"nucleus": "193Ir"}, "method": {"name": "r²SCAN", "program": "dft", "known_error": "These runs use the DFT code's usual PAW data, as the ground state did."}, "notes": ["The hyperfine field rests on the calculated magnetic order, leaves out its orbital and dipolar parts, which can be as large, and isn't given as a value. It has hardly been tested at this nucleus, and may be several times off.", "Spin–orbit coupling is left out, which can move the gradients at and beside Sn and Ir. In our tests it moved some heavy elements' by next to nothing, and Bi's in Bi₂Se₃ by over half.", "The gradients are those of the magnetic state, whose order, uneven filling of the orbitals or slight distortion can give a site a gradient or an asymmetry that the structure's symmetry forbids.", "The gradient at Ir depends on how its open d shell is filled, which spin–orbit coupling, left out here, can change. In our tests on four salts of Fe with nearly degenerate d orbitals, the splittings were mostly 1.6 to 3 times too large.", "Where the asymmetry is near 1, the signs and Vzz's axis say little.", "The remaining notes are on the crystal's structure and ground state.", "The magnetic orders were compared without spin–orbit coupling, which is strong on Ru and Ir, and can change which is lowest.", "r²SCAN can choose the wrong magnetic order, or give one to a crystal that really has none."], "caution": "The crystal's structure or ground state is in some doubt; see the notes after the results.", "values": {"sites": {"Ir": {"isomer_shift_mm_per_s": -0.91, "quadrupole_splitting_mm_per_s": -4.38, "Vzz_1e21_V_per_m2": -25.7, "asymmetry": 0.81, "Vzz_axis": "along c", "contact_hyperfine_field_T": null}}}, "structure": {"cell": {"a": 4.582, "c": 9.546}, "sites": [["Sn", "2a", 0, 0, 0], ["Ru", "2a", 0, 0, 0.3319], ["Ir", "2a", 0, 0, 0.6683], ["O", "4c", 0.1855, 0.1855, 0.4994], ["O", "4c", 0.1971, 0.1971, 0.1702], ["O", "4c", 0.1971, 0.1971, 0.8305]], "relaxed_in": "r²SCAN", "starting_structure": "a calculated one from the Alexandria database"}, "ground_state": {"method": "r²SCAN", "program": "dft", "energy_above_hull_meV_per_atom": 66, "magnetic_order": "ferrimagnetic", "kind_of_order_is_decided_in_this_method": false}, "notes_on_the_results": {"notes": ["The parameters are for atoms at rest. Velocities are for the γ ray of 73 keV. The splitting has the sign of eQVzz, for the ground level's tabulated quadrupole moment Q of +751 mb (Stone, IAEA, INDC(NDS)-0833, 2021).", "At Ir the calculation gives a contact hyperfine field of +17.3 T, counted as positive along the crystal's net spin moment.", "By Löwdin's projections in the DFT code, Ir's d orbitals hold 6.98 electrons, and dxy + dx²−y² − (dxz + dyz)/2 − dz² is −0.20, with z along the axis of Vzz. These counts move charge from anions to cations, so they compare only between sites with like neighbours, and to about 0.03 electron. A positive imbalance makes Vzz more positive, but uneven p orbitals, which aren't counted, often outweigh it.", "The isomer shift is against Ir metal, from the density at the nucleus by a straight line that is fitted to the measured shifts of 7 sites. So few sites make the known error itself unsure, and five of them are complex ions, which we calculated in salts of our own choice.", "The remaining notes are on the crystal's structure and ground state.", "The magnetic order is undecided, since the lowest states are too close to rank with confidence.", "Without a U, the gap in r²SCAN of a compound with moments on an open d shell can be several times too narrow.", "We don't give the band gap with spin–orbit coupling, which is in doubt."]}, "run_times": {"this_property": ["r²SCAN single point with electric field gradients (18 atoms, 196 k-points, spin-polarised): 2.1 min on 4 vCPUs (Intel Xeon).", "r²SCAN single point (18 atoms, 196 k-points, spin-polarised): 80 s on 4 vCPUs (AMD EPYC).", "Together these used 14 vCPU-minutes."]}}